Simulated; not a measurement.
{"material": "amorphous SiO₂/largely crystalline HfO₂ with an oxide layer of 75% Nb and 25% Mg", "family": "dipole layers between amorphous silica and largely crystalline hafnia", "design": {"dopant": "Mg", "codopant": "Nb", "share": 75}, "added_cations_1e14_per_cm2": {"Mg": 1.81, "Nb": 5.44}, "method": "Learned potentials made this structure. NEP89 quenched the two films, and PET-MAD relaxed them, and then, with every mass set to 25 u, melted the middle of the stack at 5000 K, held it at 3200 K for 4.5 ps, cooled it to 1400 K in 9 ps and then to 100 K, and relaxed it. r²SCAN at 500 eV (PAW, Γ point, dipole correction) then relaxed it for up to 12 steps, towards 0.12 eV/Å. Atoms tagged 0 stayed where the potentials put them, and those tagged 2 moved as one body. The undoped stacks' and crystalline oxides' values were calculated beforehand in the DFT code, with the same PAW files. A threshold shift is the vacuum step of a blank, which is the same stack with a layer of HfO₂, less this stack's.", "check_against_measurements": "This method missed its check: for six elements, differences between mean shifts were 0.32 V off, where 0.25 was allowed and predicting no change gives 0.44. That supports a large change's direction, and not its size. The other quantities are unchecked. No measured shift was compared for Nb.", "limits": "There is no silicon channel, gate metal or fixed charge, and the layer was put at the interface by hand. The potentials have no explicit long-range electrostatics. PET-MAD's energies favour large dipoles more than r²SCAN's do, so it probably exaggerates differences between layers. The slab's free faces can set its gap. The melt's height is fixed by an assumed volume for each oxide, which the added thickness mostly repeats.", "note": "This is one small glass. Its step scatters from glass to glass by 0.6 to 1.2 V, depending on the layer, so only the mean of many is a prediction. A state's shares are as the DFT code divides it among the atoms, and another division would give other shares.", "zero_of_the_shifts": "The blank only adds HfO₂ to HfO₂, which should shift nothing, yet its vacuum step lies 0.26 ± 0.05 V from that of the stack with no layer, for an unknown cause. So the zero of these shifts is unsure by about that much, and those from the blank were mostly more negative than the measured ones. This layer's mean shift is negative from the blank and positive from the stack with no layer, so the calculation doesn't show which way it moves a threshold.", "threshold_shift_of_all_cells_V": {"mean": -0.23, "standard_error": 0.07, "cells": 128, "mean_from_the_stack_with_no_layer": 0.035}, "r2SCAN": {"vacuum_step_hafnia_less_silica_eV": -1.973, "slab_gap_eV": 3.565, "highest_filled_state_shares": {"O": 0.95, "Si": 0.02, "Hf": 0.01, "Nb": 0.01, "Mg": 0.0}, "lowest_empty_state_shares": {"O": 0.31, "Si": 0.0, "Hf": 0.08, "Nb": 0.61, "Mg": 0.0}, "threshold_shift_V": 1.089, "largest_force_left_eV_per_angstrom": 0.096, "dopants": {"Mg": {"effective_coordination_number": 3.92, "oxygen_bond_angstrom": 2.017, "share_of_its_oxygens_on_Si": 0.25, "share_of_its_oxygens_on_Hf": 0.75}, "Nb": {"effective_coordination_number": 4.58, "oxygen_bond_angstrom": 1.905, "share_of_its_oxygens_on_Si": 0.12, "share_of_its_oxygens_on_Hf": 0.72}}, "Si_O_Si_bridges": 46, "oxygens_on_one_Si": 5, "O_O_bonds": 0}, "structure_from_the_learned_potentials": {"cell_angstrom": [10.5, 10.5, 29.0], "elements": "O Si O O O O Si O O O Si O O Si O O Si Si Si O O Si O O O Si Si O Si O O O Si O O Si Si O O Si O Si O Si O O O O Si Si O O Si O O Si O O Si O O O O O O O Si O O O Si O O O Hf O O O O O Hf O O Hf O O Hf O O O Hf O O O Hf O O O Hf O Hf O O O O O O O O O O O Hf O O Hf Hf Hf O O Hf O O Hf Hf Hf Hf Hf Hf Hf O O O Hf Hf Hf O O O O O O Hf O O Nb O Nb Nb Nb O O O O O O Nb O O O Mg Mg O O O O O Nb O", "tags": "0100100010110011011101001011001101001001100010000001001000010111011011111122122211121122122121122121112221121222221121222221212221111111211112121111111111111111111111111", "positions_angstrom": [[7.891, 5.193, 6.212], [9.232, 1.5, 10.572], [6.822, 0.282, 7.942], [1.609, 0.13, 7.893], [2.06, 1.332, 10.071], [0.536, 1.276, 5.771], [8.693, 3.921, 6.877], [8.406, 7.182, 7.914], [3.348, 9.203, 11.979], [0.491, 7.145, 7.806], [9.386, 4.684, 9.905], [7.833, 1.672, 9.748], [2.058, 3.404, 5.263], [9.74, 7.282, 8.852], [9.827, 6.224, 10.005], [7.05, 8.883, 9.782], [4.563, 2.6, 8.151], [2.162, 7.591, 11.742], [1.675, 4.662, 10.83], [5.819, 4.438, 11.77], [5.439, 8.671, 7.646], [9.893, 9.069, 11.135], [3.94, 5.146, 5.124], [1.858, 6.798, 5.533], [2.367, 5.059, 9.414], [4.308, 0.776, 5.822], [5.356, 5.91, 11.258], [0.765, 8.492, 11.71], [6.03, 9.64, 8.796], [7.02, 7.79, 5.74], [5.956, 9.589, 12.032], [4.102, 1.181, 11.749], [7.302, 1.797, 8.208], [9.81, 8.73, 9.55], [4.41, 7.724, 5.378], [0.564, 7.515, 6.21], [7.017, 8.509, 11.36], [9.622, 7.086, 5.582], [4.414, 2.258, 5.074], [3.197, 2.181, 10.823], [9.763, 0.166, 11.287], [1.221, 1.483, 8.695], [6.127, 2.892, 8.249], [3.434, 6.524, 5.86], [4.148, 6.336, 12.248], [3.928, 3.719, 7.197], [5.436, 10.142, 5.465], [4.317, 1.161, 7.414], [8.194, 6.815, 6.333], [3.628, 3.622, 5.608], [8.135, 2.38, 6.924], [1.583, 5.949, 11.792], [0.884, 2.815, 6.192], [3.536, 6.479, 7.47], [10.203, 1.646, 9.248], [1.424, 10.497, 6.271], [8.848, 4.271, 8.437], [2.868, 0.084, 5.534], [5.616, 8.594, 6.029], [6.377, 2.438, 13.413], [0.703, 9.109, 5.952], [6.527, 6.99, 11.541], [2.525, 3.454, 11.57], [4.803, 10.14, 9.752], [10.112, 3.799, 6.103], [4.103, 2.767, 9.653], [3.349, 6.332, 9.117], [1.507, 2.741, 7.708], [4.843, 5.98, 9.721], [8.542, 8.531, 11.912], [4.532, 10.117, 11.358], [2.752, 7.514, 10.113], [7.741, 5.374, 17.252], [5.1, 9.281, 16.886], [10.117, 0.599, 22.397], [8.37, 9.983, 22.11], [10.077, 0.616, 20.366], [6.618, 9.661, 23.922], [8.368, 7.26, 21.918], [8.365, 2.01, 21.91], [8.506, 1.704, 19.568], [9.72, 4.448, 15.643], [9.46, 0.222, 15.831], [4.866, 8.514, 23.499], [6.72, 6.016, 20.245], [6.949, 0.566, 20.357], [1.366, 8.515, 23.502], [1.366, 4.737, 22.112], [4.076, 0.792, 14.528], [4.866, 9.984, 22.107], [8.366, 3.261, 23.496], [5.504, 3.084, 16.154], [8.367, 4.735, 22.11], [0.238, 1.27, 18.07], [1.6, 7.317, 19.565], [3.118, 1.968, 23.866], [3.121, 7.22, 23.875], [2.331, 7.575, 13.482], [6.617, 5.848, 22.401], [7.965, 4.905, 13.742], [6.178, 4.138, 17.672], [0.297, 9.06, 17.113], [4.864, 4.736, 22.111], [6.613, 7.22, 23.87], [6.616, 1.969, 23.864], [9.822, 7.265, 15.587], [7.371, 2.945, 18.569], [4.863, 7.261, 21.915], [1.014, 4.318, 17.869], [4.864, 2.01, 21.91], [10.113, 1.967, 23.869], [1.366, 9.985, 22.11], [3.116, 0.599, 22.395], [1.363, 7.263, 21.92], [3.472, 8.175, 19.342], [4.872, 6.674, 19.762], [8.368, 8.513, 23.501], [8.313, 5.97, 15.433], [3.115, 9.661, 23.922], [1.363, 2.012, 21.912], [4.865, 3.261, 23.496], [10.118, 9.66, 23.926], [10.114, 7.218, 23.878], [8.847, 8.986, 16.932], [10.116, 5.851, 22.404], [0.949, 4.078, 19.869], [1.365, 3.263, 23.498], [6.618, 0.598, 22.394], [3.115, 5.851, 22.403], [4.304, 9.937, 18.586], [8.626, 7.851, 18.665], [8.266, 10.339, 18.38], [1.622, 6.955, 17.659], [3.601, 5.978, 14.103], [7.727, 9.139, 19.935], [1.342, 7.705, 15.867], [6.616, 4.409, 23.924], [2.962, 5.836, 20.275], [0.95, 9.175, 19.656], [5.903, 8.633, 19.516], [2.351, 2.68, 19.535], [10.116, 4.408, 23.926], [4.274, 2.46, 19.876], [3.114, 4.409, 23.926], [3.572, 7.621, 15.557], [1.361, 0.45, 19.451], [3.727, 3.897, 14.135], [0.705, 0.451, 16.322], [5.376, 7.51, 16.299], [7.495, 3.711, 12.41], [8.116, 4.605, 10.851], [4.949, 1.331, 18.511], [5.526, 6.165, 14.91], [4.871, 4.227, 19.193], [3.207, 0.442, 20.285], [8.875, 2.427, 11.894], [0.924, 4.077, 16.067], [2.427, 0.033, 17.84], [0.229, 3.964, 10.465], [1.648, 9.705, 15.178], [8.512, 5.96, 19.249], [3.136, 9.522, 13.951], [1.258, 2.247, 15.653], [7.314, 7.853, 15.956], [1.829, 5.555, 15.281], [10.456, 5.94, 20.107], [9.75, 3.294, 19.91], [4.836, 2.44, 14.493], [5.226, 6.338, 17.738]]}, "structure_after_r2SCAN": {"cell_angstrom": [10.5, 10.5, 29.0], "elements": "O Si O O O O Si O O O Si O O Si O O Si Si Si O O Si O O O Si Si O Si O O O Si O O Si Si O O Si O Si O Si O O O O Si Si O O Si O O Si O O Si O O O O O O O Si O O O Si O O O Hf O O O O O Hf O O Hf O O Hf O O O Hf O O O Hf O O O Hf O Hf O O O O O O O O O O O Hf O O Hf Hf Hf O O Hf O O Hf Hf Hf Hf Hf Hf Hf O O O Hf Hf Hf O O O O O O Hf O O Nb O Nb Nb Nb O O O O O O Nb O O O Mg Mg O O O O O Nb O", "tags": "0100100010110011011101001011001101001001100010000001001000010111011011111122122211121122122121122121112221121222221121222221212221111111211112121111111111111111111111111", "positions_angstrom": [[7.891, 5.193, 6.212], [9.255, 1.404, 10.535], [6.822, 0.282, 7.942], [1.609, 0.13, 7.893], [2.029, 1.334, 10.087], [0.536, 1.276, 5.771], [8.693, 3.921, 6.877], [8.406, 7.182, 7.914], [3.302, 9.116, 11.894], [0.491, 7.145, 7.806], [9.421, 4.667, 9.891], [7.83, 1.66, 9.761], [2.058, 3.404, 5.263], [9.74, 7.282, 8.852], [9.854, 6.207, 9.992], [7.034, 8.854, 9.779], [4.563, 2.6, 8.151], [2.169, 7.493, 11.695], [1.697, 4.597, 10.782], [5.866, 4.252, 11.567], [5.439, 8.671, 7.646], [9.887, 8.986, 11.16], [3.94, 5.146, 5.124], [1.858, 6.798, 5.533], [2.433, 4.984, 9.395], [4.308, 0.776, 5.822], [5.399, 5.752, 11.142], [0.751, 8.377, 11.742], [6.03, 9.64, 8.796], [7.02, 7.79, 5.74], [5.906, 9.474, 12.027], [4.06, 1.108, 11.779], [7.302, 1.797, 8.208], [9.808, 8.713, 9.566], [4.41, 7.724, 5.378], [0.564, 7.515, 6.21], [6.986, 8.419, 11.341], [9.622, 7.086, 5.582], [4.414, 2.258, 5.074], [3.198, 2.133, 10.835], [9.782, 0.087, 11.287], [1.221, 1.483, 8.695], [6.127, 2.892, 8.249], [3.434, 6.524, 5.86], [4.121, 6.001, 12.077], [3.928, 3.719, 7.197], [5.436, 10.142, 5.465], [4.317, 1.161, 7.414], [8.194, 6.815, 6.333], [3.628, 3.622, 5.608], [8.135, 2.38, 6.924], [1.551, 5.863, 11.758], [0.884, 2.815, 6.192], [3.536, 6.479, 7.47], [10.186, 1.57, 9.202], [1.424, 10.497, 6.271], [8.848, 4.271, 8.437], [2.868, 0.084, 5.534], [5.616, 8.594, 6.029], [6.359, 2.119, 13.154], [0.703, 9.109, 5.952], [6.498, 6.894, 11.5], [2.537, 3.416, 11.581], [4.804, 10.141, 9.752], [10.112, 3.799, 6.103], [4.117, 2.697, 9.666], [3.39, 6.272, 9.088], [1.507, 2.741, 7.708], [4.912, 5.927, 9.602], [8.511, 8.461, 11.901], [4.505, 10.044, 11.346], [2.764, 7.426, 10.091], [7.902, 4.658, 17.238], [5.04, 8.589, 16.607], [10.176, -0.242, 22.206], [8.428, 9.142, 21.919], [10.095, -0.278, 20.17], [6.676, 8.82, 23.731], [8.427, 6.418, 21.727], [8.424, 1.168, 21.72], [8.607, 0.958, 19.407], [9.79, 3.758, 15.517], [9.415, -0.446, 15.61], [4.925, 7.672, 23.308], [6.758, 5.211, 20.04], [6.991, -0.196, 20.178], [1.425, 7.674, 23.312], [1.424, 3.895, 21.922], [4.167, 0.388, 14.457], [4.925, 9.142, 21.917], [8.425, 2.419, 23.306], [5.713, 2.574, 15.959], [8.426, 3.893, 21.92], [0.24, 0.616, 17.922], [1.634, 6.575, 19.424], [3.177, 1.127, 23.676], [3.18, 6.378, 23.684], [2.492, 7.368, 13.398], [6.676, 5.007, 22.211], [7.883, 4.54, 13.728], [6.297, 3.468, 17.602], [0.294, 8.504, 17.011], [4.923, 3.894, 21.92], [6.672, 6.379, 23.679], [6.674, 1.127, 23.674], [9.85, 6.721, 15.443], [7.396, 2.234, 18.573], [4.922, 6.419, 21.724], [1.231, 3.562, 17.576], [4.923, 1.168, 21.72], [10.172, 1.126, 23.679], [1.425, 9.143, 21.919], [3.175, -0.242, 22.205], [1.422, 6.421, 21.73], [3.528, 7.343, 19.04], [4.906, 5.86, 19.541], [8.427, 7.671, 23.31], [8.458, 5.337, 15.441], [3.174, 8.82, 23.732], [1.422, 1.17, 21.722], [4.924, 2.419, 23.306], [10.177, 8.818, 23.735], [10.173, 6.376, 23.688], [8.858, 8.344, 16.734], [10.175, 5.009, 22.214], [1.076, 3.357, 19.57], [1.424, 2.421, 23.308], [6.677, -0.244, 22.204], [3.174, 5.009, 22.212], [4.356, 9.165, 18.384], [8.721, 7.18, 18.496], [8.253, 9.662, 18.168], [1.411, 6.239, 17.539], [3.481, 5.531, 13.883], [7.769, 8.43, 19.718], [1.348, 7.137, 15.798], [6.674, 3.567, 23.734], [2.989, 5.038, 20.079], [1.145, 8.457, 19.498], [5.949, 7.874, 19.275], [2.437, 1.886, 19.389], [10.175, 3.566, 23.736], [4.377, 1.661, 19.688], [3.173, 3.567, 23.736], [3.43, 6.751, 15.652], [1.433, -0.241, 19.272], [3.672, 3.434, 14.164], [0.64, -0.132, 16.154], [5.337, 6.792, 16.118], [7.479, 3.482, 12.28], [8.205, 4.567, 10.892], [5.016, 0.551, 18.296], [5.415, 5.768, 14.552], [4.878, 3.469, 19.028], [3.307, -0.35, 20.105], [8.979, 2.338, 11.858], [1.035, 3.451, 15.762], [2.464, -0.618, 17.695], [0.27, 3.909, 10.379], [1.707, 9.158, 15.134], [8.577, 5.295, 19.108], [3.14, 9.276, 13.868], [1.239, 1.594, 15.384], [7.316, 7.098, 15.927], [1.654, 5.055, 14.924], [10.501, 5.159, 19.93], [9.939, 2.469, 19.758], [4.9, 2.033, 14.336], [5.336, 5.535, 17.529]]}, "run_times": ["melt and quench of 2 cells with the learned potential PET-MAD, 64 runs (169 atoms): 3,470 to 7,090 s each on 4 vCPUs (AMD EPYC, Intel Xeon).", "r²SCAN relaxation, 128 runs (169 atoms): 114 to 1,054 s each on 16 vCPUs (AMD EPYC, Intel Xeon).", "HSE06 single point, 4 runs (169 atoms): 475 to 845 s each on 16 vCPUs (AMD EPYC, Intel Xeon)."]}